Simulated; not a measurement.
{"step": "SiN(CH3)2* → N(CH3)2* + Si*", "face": "CoSi₂(111)", "about": "Part of a network of reactions for the thermal atomic layer deposition of CoSi2 on itself. The slab was cut from the crystal at rev-vdW-DF2's lattice (a = 5.349 Å), and is 10.7 Å thick, with its lowest 50% of atoms held and Si outermost. In rev-vdW-DF2 it had the lowest surface energy of 18 endings of 9 low-index faces that aren't polar, each in its smallest cell, at chemical potentials midway between those of the film's equilibria with its two neighbouring solids. In rev-vdW-DF2's tests of this slab with Cl, CO and an adatom, a finer k-mesh than the energies' moved an energy of adsorption by up to 0.02 eV (1.6%), a wider cell (where the site was the same) by 0.01 eV (1.2%), and more held layers by 0.09 eV (7.5%), where the percentages are of those energies' mean size.", "method": "Plane-wave PAW DFT in our DFT code. rev-vdW-DF2 made the structures and vibrations, from starts that learned potentials proposed, and r²SCAN+rVV10, optB88-vdW and RPBE are single points on those structures. optB88-vdW is close kin to rev-vdW-DF2, so their agreement shows little, and RPBE has no dispersion, so it binds large fragments too weakly. A star marks what is adsorbed. Each fragment is alone in its cell on a clean face, where a film that grows is crowded and rough. Energies are electronic, with no zero-point energy unless they say so. The slab is Co36Si72, with its lowest 54 atoms held, in a cell of 1.12 nm² by 27.5 Å, with a dipole correction. Its k-mesh is 2×2 shifted for structures and 3×3 shifted for energies, which are extrapolated from a Gaussian smearing of 0.2 eV. Each energy had a search for lower electronic states. rev-vdW-DF2's also tested for a magnet, and the other methods have spin only where it found one. Wavenumbers are with the slab held still, so by the reduced mass the stretch of a bond to one of its atoms is too low, by up to about half where that atom is much the lighter. Reactants and products are each at their lowest found, and apart, from runs that aren't among those timed here. Atoms count as bonded within 1.22 times the sum of their covalent radii plus 0.1 Å, and hollows of different stacking aren't told apart.", "search": "The learned potential PET-MAD began 18 scans and 40 guesses with the bonds half made, and refined the lowest, which it also tried at 24 other places. Another learned potential climbed from 32 copies of the lowest tops. DFT tried 3 of the lowest paths, and a lower one may exist. Moves between sites and conformers are taken to be faster than the step. One calculator jumped between all these structures, which is the likely cause of any warning on its trajectory's energy.", "known_errors": ["Against 15 barriers of small molecules on Ru, Rh, Ir and NiAl, derived from measurements (three are those of functionals that match molecular beams, one of them RPBE), the mean absolute error was 0.41 eV (46% of the mean size) in rev-vdW-DF2, 0.50 (55%) in r²SCAN+rVV10, 0.35 (39%) in optB88-vdW and 0.16 (18%) in RPBE. On average rev-vdW-DF2 put the 7 from the gas 0.56 eV (77%) too low, the 5 splittings on the surface 0.29 eV (31%) too low and the 3 recombinations 0.28 eV (22%) too high. In rev-vdW-DF2, 29 differences between them of over 0.2 eV (0.87 on average) were 58% off, and 86% had the right sign. So rev-vdW-DF2 missed our pass mark (0.2 eV and 25%, with differences under 50% off and 85% right in sign). RPBE met it. Trends between faces are barely tested. No measured case had a halogen, a precursor or a large ligand, or was on Mo or a silicide.", "A random 162 steps were searched again on PET-MAD alone, about three times as hard and from another seed. In rev-vdW-DF2 its top was over 0.1 eV lower (about 14% of a typical barrier) in 24, and that much higher in 11. Only 10 of the lower ones were converged saddles that lead to the products, and those were at most 0.5 eV lower.", "As a test of the program alone, VASP made r²SCAN+rVV10 single points on the same structures for 1099 steps of smaller fragments without spin. Its barriers differed from our DFT code's by a mean 0.004 eV (0.6% of their mean size), and by at most 0.03."], "outcome": "The top is a saddle that was converged on DFT's forces, with a negative curvature along its mode. DFT relaxations from its two sides gave the structures before and after it. Those could stop at 0.05 eV/Å, so either may be a shelf and no true minimum.", "top_above_the_reactants_eV": {"rev-vdW-DF2": 0.44, "r²SCAN+rVV10": 0.68, "optB88-vdW": 0.4, "RPBE": 0.74, "range": "0.34 eV, 60% of their mean size (0.28 eV without RPBE)"}, "reaction_energy_eV": {"rev-vdW-DF2": 0.04, "r²SCAN+rVV10": 0.14, "optB88-vdW": 0.04, "RPBE": 0.44, "range": "0.40 eV, 242% of their mean size (0.10 eV without RPBE)", "signs": "agree"}, "rates": {"about": "By transition-state theory, at kT/h over the highest in free energy of the top and the two sides, with no tunnelling, diffusion or count of equivalent paths. Where two fragments meet, a constant is per site, and is to be multiplied by both coverages. The adsorbate's atoms vibrate harmonically on a rigid slab, with imaginary modes and those under 50 cm⁻¹ raised to that, which understates the entropy of what is loosely bound.", "°C": [200, 300, 400], "forward": {"rev-vdW-DF2_zero_point_change_to_the_top_eV": -0.04, "rev-vdW-DF2_prefactor_over_the_top_at_300_°C_per_s": "2.7e+12", "log10_rate_constant_per_s": {"rev-vdW-DF2": [8.1, 8.9, 9.4], "r²SCAN+rVV10": [5.6, 6.8, 7.7], "optB88-vdW": [8.6, 9.3, 9.8], "RPBE": [4.9, 6.2, 7.2], "range": [3.7, 3.1, 2.6], "range_without_RPBE": [3.0, 2.5, 2.1]}}, "backward": {"rev-vdW-DF2_zero_point_change_to_the_top_eV": -0.05, "rev-vdW-DF2_prefactor_over_the_top_at_300_°C_per_s": "3.0e+13", "log10_rate_constant_per_s": {"rev-vdW-DF2": [9.7, 10.4, 10.9], "r²SCAN+rVV10": [8.2, 9.2, 9.8], "optB88-vdW": [10.2, 10.8, 11.2], "RPBE": [10.7, 11.2, 11.6], "range": [2.5, 2.0, 1.8], "range_without_RPBE": [2.0, 1.6, 1.4]}}}, "in_rev-vdW-DF2": {"apart": {"SiN(CH3)2*": "Si to 3 Co and 4 Si", "N(CH3)2*": "N to 1 Co and 1 Si", "Si*": "Si to 3 Co and 4 Si"}, "along_the_path": {"before": {"eV_against_the_top_on_the_structures_mesh": -0.12, "parting_N5–Si10_Å": 2.07, "bonded": "N to 1 Si; Si to 2 Co and 4 Si"}, "top": {"eV_against_the_top_on_the_structures_mesh": 0.0, "parting_N5–Si10_Å": 3.06, "bonded": "N to 1 Si; Si to 3 Co and 4 Si"}, "after": {"eV_against_the_top_on_the_structures_mesh": -0.31, "parting_N5–Si10_Å": 3.52, "bonded": "N to 1 Co and 1 Si; Si to 3 Co and 4 Si"}}, "at_the_top": {"bonds_to_the_slab_Å": {"N5–Si(s)": [1.76], "Si10–Si(s)": [2.49, 2.5, 2.6, 2.7], "Si10–Co(s)": [2.71, 2.71, 2.72]}, "own_bonds_Å": {"C1–N5": 1.45, "N5–C6": 1.45}, "bader_charge_e": -0.44, "bader_charges_e": {"C1": 0.34, "N5": -1.39, "C6": 0.34, "Si10": 0.21}, "work_function_eV": {"clean": 5.15, "with_it": 4.54}, "d_band_centre_of_the_bonded_atoms_when_clean_eV": -1.26, "largest_move_of_a_slab_atom_Å": 0.28, "wavenumbers_cm-1": "26 80 90 112 162 166 196 201 249 262 292 519 943 1040 1059 1103 1158 1238 1385 1406 1406 1420 1426 1448 2875 2880 2921 2927 2998 3000", "structure_Å": "C1 0.00 0.00 2.64; H2 -0.89 0.30 2.07; H3 -0.08 -1.08 2.86; H4 0.00 0.55 3.60; N5 1.21 0.30 1.90; C6 2.42 0.00 2.64; H7 2.50 -1.08 2.86; H8 2.43 0.55 3.60; H9 3.31 0.30 2.07; Si10 1.21 3.27 1.13; Si(s) 1.21 0.84 0.23; Si(s) 1.21 3.23 -1.57; Co(s) -0.55 2.12 -0.58; Co(s) 1.21 5.34 -0.63; Co(s) 2.97 2.12 -0.58; Si(s) -0.75 4.33 0.01; Si(s) 3.16 4.33 0.00"}}, "doubts": ["Some of these results are doubtful; see the notes after them."], "notes_on_the_results": {"doubts": ["On a rigid slab the saddle has no imaginary mode, so its lowest one is left out of the rates."]}, "run_times": ["a search for a fragment's poses with the learned potential PET-MAD (118 atoms): 751 s on 16 vCPUs (Intel Xeon).", "a search for a step's saddles with the learned potential PET-MAD (118 atoms): 2,321 s on 16 vCPUs (AMD EPYC).", "rev-vdW-DF2 search for a saddle and its ends in our DFT code, with the learned potential PET-MAD choosing the steps, 2 runs (118 atoms): 668 to 2,377 s each on 16 vCPUs (AMD EPYC).", "rev-vdW-DF2 relaxation of a slab in our DFT code (108 atoms): 32 s on 16 vCPUs (AMD EPYC).", "rev-vdW-DF2 single point on a slab in our DFT code, with a search for lower electronic states, 3 runs (108 to 118 atoms): 19 to 462 s each on 16 vCPUs (AMD EPYC).", "r²SCAN+rVV10 single point on a slab in our DFT code, with a search for lower electronic states, 2 runs (108 to 118 atoms): 115 to 232 s each on 16 vCPUs (AMD EPYC).", "optB88-vdW single point on a slab in our DFT code, with a search for lower electronic states, 2 runs (108 to 118 atoms): 45 to 73 s each on 16 vCPUs (AMD EPYC).", "RPBE single point on a slab in our DFT code, with a search for lower electronic states, 2 runs (108 to 118 atoms): 34 to 65 s each on 16 vCPUs (AMD EPYC).", "searches for saddles and their ends with a learned potential, and not DFT (118 atoms): 25 s on one shared H100.", "rev-vdW-DF2 force constants of an adsorbate by finite differences in our DFT code, 2 runs (118 atoms): 826 to 945 s each on 16 vCPUs (AMD EPYC)."]}